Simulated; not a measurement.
{"formula": "MgSnSb2", "space_group": "I-42d", "property": "piezoelectric response", "method": {"name": "r²SCAN+rVV10, from the Berry phases and stresses of strained cells, the Born charges and the vibrations at Γ, at 0 K, with the response to a field in r²SCAN", "program": "dft", "known_error": "In our tests of r²SCAN on three crystals like wurtzite, d₃₃ was 2 to 20% from the measured one, and a soft crystal's coefficients, or those whose electrons' and atoms' parts largely cancel, can be much further off."}, "notes": ["The coefficients are the independent ones of one domain, in Voigt's notation, with x along a and y in the plane of a and b. e is for a held strain, and d for a free crystal.", "The values leave out spin–orbit coupling.", "The remaining notes are on the crystal's structure and ground state.", "Without spin–orbit coupling, a narrow gap in r²SCAN+rVV10 of a compound of Sb, Te, Hg or Tl can be too wide as well as too narrow.", "With spin–orbit coupling a gap in r²SCAN+rVV10 is usually too narrow, so it needn't be nearer the real one than the gap without."], "caution": "Some of these results are doubtful; see the notes after them.", "values": {"largest_longitudinal_e_C_per_m2": 0.03, "largest_longitudinal_d_pC_per_N": 0.5, "largest_shear_d_pC_per_N": 1.7, "size_of_hydrostatic_d_pC_per_N": 0.0, "largest_longitudinal_g_mV_m_per_N": 4.6, "largest_thickness_coupling_k2_percent": 0.0, "largest_shear_thickness_coupling_k2_percent": 0.1, "largest_clamped_film_e31f_C_per_m2": 0.04, "largest_harvesting_figure_GPa": 0.0, "e_C_per_m2": {"e14": 0.04, "e36": -0.01}, "d_pC_per_N": {"d14": 1.7, "d36": -0.6}, "elastic_constants_GPa": {"C11": 57.8, "C12": 34.2, "C13": 34.7, "C33": 57.2, "C44": 25.0, "C66": 23.1}}, "structure": {"cell": {"a": 6.538, "c": 12.842}, "sites": [["Mg", "4a", 0, 0, 0], ["Sn", "4b", 0, 0, 0.5], ["Sb", "8d", 0.249, 0.25, 0.125]], "relaxed_in": "r²SCAN+rVV10", "starting_structure": "a calculated one, made by putting other elements into a structure from the Materials Project or the Crystallography Open Database and relaxing it with the learned potential PET-OMat"}, "ground_state": {"method": "r²SCAN+rVV10", "program": "dft", "energy_above_hull_meV_per_atom": 22, "magnetic_order": "none"}, "notes_on_the_results": {"notes": ["The longitudinal e is largest in size along (x, y, z) = (0.58, 0.58, 0.58), at +0.03 C/m². Of that, −0.49 comes from the electrons with the atoms held, and +0.52 from the atoms' shifts.", "A plate's most nearly longitudinal thickness vibration has a coupling k² of under 0.1%, however the plate is cut. A shear thickness vibration's k² is up to 0.1%, with the normal along the lattice's [110]. Its motion is along (x, y, z) = (0.00, 0.00, 1.00), with an e of 0.04 C/m² in size and a stiffness at zero field of 25.0 GPa. The static permittivity along that normal is 13.3.", "In a film that its substrate holds in the plane, the transverse coefficient e₃₁,f, which is the charge on its faces for a stretch in the plane, is up to 0.04 C/m² in size, with the film's normal along a. The harvesting figure e₃₁,f²/ε is under 0.1 GPa.", "In size, the largest longitudinal d is 0.5 pC/N, along (x, y, z) = (0.58, 0.58, 0.58). The largest voltage coefficient g of a plate with electrodes on its faces, which is d over the free crystal's permittivity, both along its normal, is 4.6 mV m/N, along (x, y, z) = (0.58, 0.58, 0.57). The largest shear coefficient of any cut is 1.7 pC/N in size, with the field along a, and the shear in the plane normal to the field. The crystal isn't polar, so an equal pressure on all sides gives no polarisation.", "No total e here reaches 0.1 C/m², and two programs' values can differ by 0.02 C/m², so e and the figures that follow from it are rough."]}, "run_times": {"this_property": ["r²SCAN+rVV10 finite-difference Γ-point phonons with their ground state (8 atoms, 75 k-points): 63 s on 4 vCPUs (AMD EPYC 9R45).", "r²SCAN DFPT permittivity and Born charges with their ground state (8 atoms, 75 k-points, further k-points of its own for the field's response): 1.8 min on 4 vCPUs (Intel Xeon 6975P-C).", "r²SCAN+rVV10 single point with Berry-phase polarisation (8 atoms, 7×7×7 k-mesh): 83 s on 4 vCPUs (Intel Xeon 6975P-C).", "r²SCAN+rVV10 single point with Berry-phase polarisation, 4 runs (8 atoms, 7×7×7 k-mesh): 40 to 76 s each on 16 vCPUs, summing to 4.0 min.", "Together these used 82 vCPU-minutes."]}}